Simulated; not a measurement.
{"material": "amorphous SiO₂/largely crystalline HfO₂ with an oxide layer of 50% Gd and 50% Y", "family": "dipole layers between amorphous silica and largely crystalline hafnia", "design": {"dopant": "Y", "codopant": "Gd", "share": 50}, "added_cations_1e14_per_cm2": {"Gd": 3.63, "Y": 3.63}, "method": "Learned potentials made this structure. NEP89 quenched the two films, and PET-MAD relaxed them, and then, with every mass set to 25 u, melted the middle of the stack at 5000 K, held it at 3200 K for 4.5 ps, cooled it to 1400 K in 9 ps and then to 100 K, and relaxed it. r²SCAN in VASP at 420 eV (PAW, Γ point, dipole correction) then relaxed it for up to 12 steps, towards 0.12 eV/Å. Atoms tagged 0 stayed where the potentials put them, and those tagged 2 moved as one body. A threshold shift is the vacuum step of a blank, which is the same stack with a layer of HfO₂, less this stack's. The learned potential is poor for open 4f shells, so it melted Y in place of Gd, and only the DFT relaxation tells the two apart. There Gd is trivalent, with its 4f electrons held in the core, so their levels are left out of the gap. Our DFT code has no PAW file of Eu, Gd or Yb with 4f in the core, so VASP calculated these cells. The undoped ones are our DFT code's.", "check_against_measurements": "This method missed its check: for six elements, differences between mean shifts were 0.32 V off, where 0.25 was allowed and predicting no change gives 0.44. That supports a large change's direction, and not its size. The other quantities are unchecked. Measured with Gd alone, in other stacks: about −0.35 V from a cap of unknown dose, though +0.11 V without the gate's silicon overlayer (Caraveo-Frescas et al., Applied Physics Letters, 2012). Measured with Y alone, in other stacks: −0.14 V for 0.1 nm of its oxide, and −0.22 V for 0.7 nm (Zheng et al., IEEE Transactions on Electron Devices, 2022).", "limits": "There is no silicon channel, gate metal or fixed charge, and the layer was put at the interface by hand. The potentials have no explicit long-range electrostatics. PET-MAD's energies favour large dipoles more than r²SCAN's do, so it probably exaggerates differences between layers. The slab's free faces can set its gap. The melt's height is fixed by an assumed volume for each oxide, which the added thickness mostly repeats.", "note": "This is one small glass. Its step scatters from glass to glass by 0.6 to 1.2 V, depending on the layer, so only the mean of many is a prediction. A state's shares are of its weight inside VASP's PAW spheres, and another division would give other shares.", "zero_of_the_shifts": "The blank only adds HfO₂ to HfO₂, which should shift nothing, yet its vacuum step lies 0.26 ± 0.05 V from that of the stack with no layer, for an unknown cause. So the zero of these shifts is unsure by about that much, and those from the blank were mostly more negative than the measured ones.", "threshold_shift_of_all_cells_V": {"mean": -0.5, "standard_error": 0.072, "cells": 128, "mean_from_the_stack_with_no_layer": -0.236}, "r2SCAN": {"vacuum_step_hafnia_less_silica_eV": -1.171, "slab_gap_eV": 4.384, "highest_filled_state_shares": {"Si": 0.0, "O": 0.94, "Hf": 0.06, "Gd": 0.0, "Y": 0.0}, "lowest_empty_state_shares": {"Si": 0.0, "O": 0.13, "Hf": 0.86, "Gd": 0.01, "Y": 0.0}, "threshold_shift_V": -0.85, "largest_force_left_eV_per_angstrom": 0.263, "dopants": {"Gd": {"effective_coordination_number": 5.27, "oxygen_bond_angstrom": 2.278, "share_of_its_oxygens_on_Si": 0.19, "share_of_its_oxygens_on_Hf": 0.9}, "Y": {"effective_coordination_number": 4.8, "oxygen_bond_angstrom": 2.246, "share_of_its_oxygens_on_Si": 0.65, "share_of_its_oxygens_on_Hf": 0.45}}, "Si_O_Si_bridges": 40, "oxygens_on_one_Si": 16, "O_O_bonds": 0}, "structure_from_the_learned_potentials": {"cell_angstrom": [10.5, 10.5, 29.0], "elements": "Si O O Si O O Si O O O O O O O O O O O Si Si O Si O O O O Si Si O O Si O O Si Si O Si O Si Si O O O O Si Si O O O O O O O Si Si O O O Si Si Si O O Si O O O Si O O O Si O Hf Hf O Hf O O O Hf O O Hf O O O O O O Hf Hf Hf O O O O Hf O Hf Hf O O Hf Hf O O Hf O Hf Hf O Hf O Hf O Hf O O O O O Hf O O Hf O O O Hf O O O O O O O O O O O Hf O Hf O O O Gd Gd Y Y O O Gd Gd O O O Y O O O Y O", "tags": "11011001011100100110111101100100010001010000011110010010001101101000101011122212211221222112121122221112122112222112111122112212112121122122111211111111111111111111", "positions_angstrom": [[5.282, 9.252, 10.772], [3.258, 6.577, 9.781], [6.627, 9.704, 5.323], [5.57, 1.508, 14.228], [10.036, 5.856, 15.01], [6.718, 4.893, 7.517], [4.509, 2.993, 8.23], [5.879, 2.913, 9.084], [7.6, 8.615, 7.615], [5.911, 2.721, 15.263], [5.36, 7.574, 10.813], [5.117, 9.677, 12.281], [5.556, 5.339, 5.18], [1.045, 4.351, 5.84], [4.066, 9.766, 9.805], [8.348, 3.036, 8.18], [1.243, 9.675, 5.454], [7.498, 4.743, 10.057], [9.91, 7.827, 11.033], [0.204, 8.68, 6.23], [3.161, 7.416, 12.352], [8.338, 1.016, 14.732], [3.567, 8.768, 15.586], [0.48, 8.781, 10.294], [4.457, 6.346, 7.299], [7.082, 1.043, 13.721], [3.982, 6.646, 11.23], [7.862, 9.688, 6.4], [9.864, 2.401, 6.143], [10.47, 3.523, 10.648], [4.021, 10.445, 8.34], [7.293, 3.114, 5.732], [2.915, 6.08, 5.206], [0.986, 2.527, 9.728], [3.371, 5.82, 8.362], [4.822, 3.277, 6.65], [7.117, 3.914, 8.76], [9.004, 10.15, 9.26], [1.555, 5.878, 6.096], [0.012, 4.751, 11.751], [3.652, 4.265, 8.779], [3.831, 10.454, 5.219], [1.917, 5.953, 7.677], [3.85, 1.557, 8.429], [6.113, 4.17, 6.178], [10.489, 9.468, 13.575], [6.604, 9.662, 9.952], [1.411, 10.063, 13.203], [5.487, 8.787, 17.623], [1.891, 1.73, 6.072], [5.171, 9.845, 7.358], [2.351, 2.578, 10.555], [8.015, 0.734, 6.888], [0.844, 2.901, 6.577], [8.664, 5.539, 14.14], [9.223, 9.119, 5.722], [2.683, 10.059, 7.504], [0.941, 3.118, 8.19], [0.107, 9.903, 9.16], [7.865, 9.026, 9.194], [2.395, 0.167, 6.017], [10.218, 6.252, 11.103], [9.72, 8.553, 12.477], [8.362, 2.306, 6.709], [0.679, 0.889, 9.459], [4.749, 7.971, 5.3], [0.517, 7.113, 5.839], [4.431, 6.442, 5.685], [8.41, 7.812, 10.229], [0.293, 8.938, 7.837], [4.524, 1.798, 13.097], [5.069, 9.499, 5.759], [0.738, 3.525, 16.136], [3.712, 2.081, 19.614], [3.474, 10.407, 16.747], [3.67, 9.08, 22.001], [4.787, 7.331, 22.29], [6.152, 0.328, 23.762], [9.638, 0.349, 13.984], [3.668, 5.585, 22.001], [4.785, 0.33, 22.287], [8.439, 7.482, 16.817], [10.174, 3.906, 20.172], [7.451, 9.074, 23.39], [3.67, 2.082, 21.999], [10.363, 7.17, 20.185], [8.92, 5.577, 22.002], [6.196, 2.074, 21.804], [8.595, 0.324, 23.812], [1.44, 4.861, 12.512], [8.833, 7.104, 18.83], [2.202, 9.078, 23.394], [1.1, 5.415, 19.632], [3.346, 3.832, 23.814], [0.011, 8.663, 14.964], [5.136, 0.375, 15.4], [8.595, 3.823, 23.811], [4.785, 3.833, 22.287], [8.6, 7.326, 23.818], [7.447, 2.074, 23.388], [0.712, 1.872, 15.079], [7.865, 8.74, 19.396], [4.762, 5.511, 17.784], [2.199, 2.081, 23.389], [3.674, 7.286, 17.204], [0.903, 3.831, 23.763], [8.922, 9.074, 22.001], [5.634, 4.768, 15.966], [5.122, 7.396, 20.079], [10.039, 7.326, 22.293], [10.035, 3.826, 22.288], [0.95, 9.069, 21.81], [7.45, 5.575, 23.39], [10.192, 0.268, 20.118], [5.943, 9.31, 19.55], [3.351, 7.333, 23.82], [0.514, 2.133, 19.626], [5.405, 6.78, 15.734], [9.764, 2.01, 18.052], [6.886, 0.532, 18.639], [6.198, 9.072, 21.806], [6.158, 7.326, 23.764], [6.286, 1.644, 17.094], [2.135, 3.53, 19.418], [6.153, 3.829, 23.762], [2.199, 5.581, 23.393], [1.994, 6.655, 16.221], [0.946, 2.074, 21.806], [2.416, 6.727, 18.96], [0.079, 7.346, 16.376], [6.197, 5.576, 21.805], [2.998, 9.054, 18.1], [0.948, 5.575, 21.808], [4.829, 3.763, 20.152], [7.831, 0.243, 16.108], [3.346, 0.332, 23.812], [8.919, 2.073, 21.998], [3.961, 4.565, 14.971], [0.908, 7.325, 23.769], [0.904, 0.33, 23.763], [4.699, 0.325, 20.186], [5.674, 5.514, 19.592], [10.284, 5.736, 17.965], [10.036, 0.325, 22.288], [4.375, 1.629, 17.732], [10.425, 8.686, 17.971], [9.228, 4.626, 12.842], [1.417, 9.016, 19.601], [8.97, 10.444, 18.309], [3.358, 9.23, 13.433], [9.141, 3.917, 16.952], [2.13, 0.882, 19.315], [7.535, 5.668, 19.069], [6.708, 8.384, 15.86], [1.834, 4.872, 14.781], [1.807, 0.645, 16.144], [4.718, 5.274, 11.705], [6.853, 3.462, 17.469], [3.293, 3.367, 12.236], [7.693, 4.841, 15.269], [9.08, 2.358, 15.231], [7.754, 6.692, 13.463], [6.955, 6.1, 11.488], [1.876, 2.717, 13.858]]}, "structure_after_r2SCAN": {"cell_angstrom": [10.5, 10.5, 29.0], "elements": "Si O O Si O O Si O O O O O O O O O O O Si Si O Si O O O O Si Si O O Si O O Si Si O Si O Si Si O O O O Si Si O O O O O O O Si Si O O O Si Si Si O O Si O O O Si O O O Si O Hf Hf O Hf O O O Hf O O Hf O O O O O O Hf Hf Hf O O O O Hf O Hf Hf O O Hf Hf O O Hf O Hf Hf O Hf O Hf O Hf O O O O O Hf O O Hf O O O Hf O O O O O O O O O O O Hf O Hf O O O Gd Gd Y Y O O Gd Gd O O O Y O O O Y O", "tags": "11011001011100100110111101100100010001010000011110010010001101101000101011122212211221222112121122221112122112222112111122112212112121122122111211111111111111111111", "positions_angstrom": [[5.316, 9.193, 10.75], [3.228, 6.578, 9.766], [6.627, 9.704, 5.323], [5.503, 1.145, 13.906], [9.952, 5.556, 14.794], [6.718, 4.893, 7.517], [4.509, 2.993, 8.23], [5.878, 2.919, 9.086], [7.6, 8.615, 7.615], [5.869, 2.369, 14.928], [5.371, 7.521, 10.696], [5.181, 9.479, 12.301], [5.556, 5.339, 5.18], [1.045, 4.351, 5.84], [4.104, 9.77, 9.811], [8.348, 3.036, 8.18], [1.243, 9.675, 5.454], [7.528, 4.726, 10.049], [9.939, 7.652, 10.836], [0.204, 8.68, 6.23], [3.19, 7.394, 12.298], [8.263, 0.77, 14.398], [3.569, 8.467, 15.377], [0.511, 8.696, 10.241], [4.457, 6.346, 7.299], [7.02, 0.732, 13.368], [3.999, 6.616, 11.185], [7.862, 9.688, 6.4], [9.864, 2.401, 6.143], [10.373, 3.348, 10.587], [4.021, 10.445, 8.34], [7.293, 3.114, 5.732], [2.915, 6.08, 5.206], [0.983, 2.465, 9.695], [3.371, 5.82, 8.362], [4.822, 3.277, 6.65], [7.117, 3.914, 8.76], [9.028, 10.12, 9.293], [1.555, 5.878, 6.096], [-0.077, 4.647, 11.579], [3.652, 4.265, 8.779], [3.831, 10.454, 5.219], [1.917, 5.953, 7.677], [3.85, 1.557, 8.429], [6.113, 4.17, 6.178], [10.5, 9.193, 13.335], [6.646, 9.644, 9.974], [1.316, 9.929, 12.857], [5.529, 8.251, 17.262], [1.891, 1.73, 6.072], [5.171, 9.845, 7.358], [2.347, 2.59, 10.496], [8.015, 0.734, 6.888], [0.844, 2.901, 6.577], [8.546, 5.372, 13.99], [9.223, 9.119, 5.722], [2.683, 10.059, 7.504], [0.941, 3.118, 8.19], [0.125, 9.869, 9.165], [7.88, 9.007, 9.183], [2.395, 0.167, 6.017], [10.28, 6.091, 10.786], [9.677, 8.222, 12.333], [8.362, 2.306, 6.709], [0.726, 0.835, 9.422], [4.749, 7.971, 5.3], [0.517, 7.113, 5.839], [4.431, 6.442, 5.685], [8.424, 7.713, 10.092], [0.293, 8.938, 7.837], [4.4, 1.474, 12.832], [5.069, 9.499, 5.759], [0.675, 3.144, 15.927], [3.615, 1.673, 19.254], [3.389, 10.089, 16.557], [3.575, 8.622, 21.571], [4.692, 6.874, 21.859], [6.057, -0.129, 23.332], [9.56, -0.016, 13.796], [3.573, 5.127, 21.571], [4.69, -0.127, 21.857], [8.408, 7.282, 16.432], [10.07, 3.45, 19.724], [7.356, 8.616, 22.96], [3.575, 1.625, 21.569], [10.231, 6.711, 19.789], [8.825, 5.12, 21.571], [6.101, 1.617, 21.373], [8.5, -0.133, 23.382], [1.303, 4.735, 12.411], [8.737, 6.724, 18.398], [2.107, 8.621, 22.964], [0.992, 4.992, 19.243], [3.251, 3.374, 23.383], [0.215, 8.355, 14.681], [5.039, 0.049, 15.103], [8.5, 3.365, 23.381], [4.69, 3.375, 21.857], [8.505, 6.868, 23.388], [7.352, 1.616, 22.958], [0.628, 1.558, 14.786], [7.779, 8.306, 19.079], [4.661, 5.062, 17.411], [2.104, 1.623, 22.959], [3.718, 6.947, 16.889], [0.808, 3.373, 23.333], [8.827, 8.616, 21.57], [5.516, 4.376, 15.609], [5.049, 6.913, 19.662], [9.944, 6.868, 21.863], [9.94, 3.368, 21.858], [0.856, 8.612, 21.38], [7.355, 5.117, 22.96], [10.119, -0.136, 19.72], [5.858, 8.855, 19.15], [3.256, 6.875, 23.39], [0.442, 1.685, 19.193], [5.277, 6.367, 15.386], [9.707, 1.556, 17.612], [6.741, 0.068, 18.242], [6.103, 8.614, 21.376], [6.063, 6.868, 23.333], [6.214, 1.278, 16.757], [2.046, 3.106, 19.078], [6.058, 3.371, 23.331], [2.104, 5.123, 22.963], [1.994, 6.35, 15.968], [0.851, 1.617, 21.375], [2.302, 6.331, 18.666], [0.102, 7.035, 16.072], [6.102, 5.118, 21.375], [3.108, 8.661, 17.876], [0.853, 5.117, 21.377], [4.755, 3.323, 19.739], [7.742, 0.014, 15.766], [3.251, -0.126, 23.382], [8.824, 1.616, 21.567], [3.911, 4.15, 14.485], [0.813, 6.868, 23.338], [0.809, -0.127, 23.333], [4.585, -0.12, 19.778], [5.634, 5.052, 19.184], [10.205, 5.375, 17.575], [9.941, -0.133, 21.858], [4.309, 1.312, 17.39], [10.397, 8.293, 17.638], [9.016, 4.676, 12.542], [1.381, 8.543, 19.237], [8.851, 9.991, 17.898], [3.283, 9.245, 13.339], [9.03, 3.541, 16.707], [2.064, 0.479, 18.756], [7.468, 5.266, 18.574], [6.621, 8.011, 15.299], [1.738, 4.564, 14.603], [1.836, 0.277, 15.678], [4.752, 5.242, 11.631], [6.759, 3.082, 17.154], [3.35, 3.267, 12.19], [7.574, 4.546, 15.009], [9.022, 2.128, 14.822], [7.623, 6.647, 13.528], [6.934, 6.058, 11.448], [1.73, 2.443, 13.569]]}, "run_times": ["melt and quench of 2 cells with the learned potential PET-MAD, 64 runs (164 atoms): 1,919 to 4,267 s each on 4 vCPUs (AMD EPYC, Intel Xeon).", "r²SCAN relaxation in VASP, 128 runs (164 atoms): 941 to 3,904 s each on 16 vCPUs (AMD EPYC, Intel Xeon).", "HSE06 single point in VASP, 4 runs (164 atoms): 1,253 to 2,311 s each on 16 vCPUs (AMD EPYC, Intel Xeon)."]}